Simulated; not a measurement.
{"formula": "Na2PuO4", "space_group": "Pbam", "property": "Bader charges", "method": {"name": "r²SCAN+U (U = 1 eV on Pu), with Bader's analysis of the density", "program": "our DFT code", "known_error": "In our tests on over 100 crystals, our DFT code's and VASP's mean charges of an element differed by 0.01 e in the median, and by about 0.3 e at most, in perchlorates, where our DFT code's match a calculation with all the electrons."}, "notes": ["Sites are numbered by element in the order of the structure's list, and are given only where an element's atoms differ by 0.05 e or more.", "A Bader charge is not an oxidation state: in a salt it's usually smaller, and in an alloy it also counts how the atoms share the space.", "Our own script averages the atoms' charges, and gives any maximum of the density on a bond between two like atoms of a non-metal or metalloid to those atoms.", "The values leave out spin–orbit coupling.", "The remaining notes are on the crystal's structure and ground state.", "r²SCAN+U can choose the wrong magnetic order, or give one to a crystal that really has none."], "caution": "The crystal's structure or ground state is in some doubt; see the notes after the results.", "values": {"mean_charges_e": {"Na": 0.89, "Pu": 2.65, "O": -1.1}, "charges_of_unlike_sites_e": {"O1": -1.18, "O2": -1.03}, "mean_basin_volumes_Å3": {"Na": 8.3, "Pu": 14.4, "O": 15.8}}, "structure": {"cell": {"a": 5.729, "b": 9.506, "c": 3.465}, "sites": [["Na", "4g", 0.0641, 0.3203, 0], ["Pu", "2b", 0, 0, 0.5], ["O", "4g", 0.2165, 0.0526, 0], ["O", "4h", 0.1357, 0.8208, 0.5]], "relaxed_in": "r²SCAN+U (U = 1 eV on Pu)", "starting_structure": "a guess, made by putting other elements into another crystal's structure, and relaxing or resizing it with learned potentials"}, "ground_state": {"method": "r²SCAN+U", "program": "our DFT code", "energy_above_hull_meV_per_atom": 0, "magnetic_order": "ferromagnetic", "kind_of_order_is_decided_in_this_method": false}, "notes_on_the_results": {"notes": ["The remaining notes are on the crystal's structure and ground state.", "The ground state's moments on plutonium are the spins alone, without the orbital moments that spin–orbit coupling brings. The real moments on plutonium, and their order, may be quite different, or they may vanish.", "The magnetic order is undecided, since the lowest states are too close to rank with confidence."]}, "run_times": {"this_property": ["Our DFT code, r²SCAN+U single point with Bader charges (14 atoms, 216 k-points, spin-polarised): 26 s on 16 vCPUs (Intel Xeon)."]}}